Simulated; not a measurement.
{"formula": "Ba2GaGe", "space_group": "P2_1/m", "property": "relaxed structure and formation energy", "method": {"name": "r²SCAN", "program": "dft", "known_error": "On alloys and other crystals with few anions or none in our tests, it missed measured formation enthalpies by 0.05 eV per atom and volumes by 1.5% on average. Its competing phases and elements may have used any of our builds. Put on one zero, their energies agreed within 0.13 meV per atom in nine of ten, but about one magnetic run in fifty ended in another state."}, "notes": ["A learned potential took the relaxation's first steps, and DFT finished it. No distortion of lower symmetry was looked for, except any that an order of spins or orbitals brings, so the crystal may be unstable against one.", "The hull is built from a list of measured and predicted phases of these elements, in the same method. Most of those were relaxed by a learned potential and then loosely by DFT, which in a few left the potential's cell as it was.", "A label such as Ba1 counts that element's sites, in the structure's order.", "The formation energy is relative to bcc Ba, α-Ga and diamond Ge."], "caution": "Some of these results are doubtful; see the notes after them.", "values": {"formation_energy_eV_per_atom": -0.613, "energy_above_hull_meV_per_atom": 32, "cohesive_energy_eV_per_atom": 3.31, "band_gap_eV": 0.0, "states_at_fermi_level_per_eV_per_atom": 0.08, "unenhanced_sommerfeld_coefficient_mJ_per_K2_per_mol_of_atoms": 0.19, "density_g_per_cm3": 5.04, "volume_Å3_per_atom": 34.37, "magnetic_order": "antiferromagnetic", "kind_of_order_is_decided_in_this_method": true, "net_moment_μB_per_formula_unit": 0.0, "dimensions_of_bonding": 3, "is_polar": false, "nearest_neighbours_Å": {"Ga–Ge": 2.67, "Ba–Ge": 3.45}, "neighbours": {"Ba1": "3 Ge (2 at 3.45 and 1 at 3.55 Å), 4 Ga (2 at 3.47, 1 at 3.52 and 1 at 3.81 Å) and 8 Ba (2 at 4.09, 2 at 4.34 and 4 at 4.38 Å)", "Ba2": "4 Ge (2 at 3.45, 1 at 3.57 and 1 at 3.74 Å), 3 Ga (2 at 3.47 and 1 at 3.53 Å) and 8 Ba at 4.15 to 4.38 Å", "Ga": "2 Ge at 2.67 Å (110° apart) and 7 Ba at 3.47 to 3.81 Å", "Ge": "2 Ga at 2.67 Å (110° apart) and 7 Ba at 3.45 to 3.74 Å"}, "lowest_mixture_of_other_formulas": [{"formula": "Ba3Ga2Ge2", "space_group": "Immm", "share_of_atoms": 0.438, "formation_energy_eV_per_atom": -0.68, "structure_is_by_analogy": true}, {"formula": "Ba2Ge", "space_group": "Pnma", "share_of_atoms": 0.375, "formation_energy_eV_per_atom": -0.64, "structure_is_from": "the Materials Project"}, {"formula": "BaGa2", "space_group": "P6/mmm", "share_of_atoms": 0.188, "formation_energy_eV_per_atom": -0.577, "structure_is_from": "the Materials Project"}], "energy_above_that_mixture_meV_per_atom": 32}, "structure": {"cell": {"a": 6.769, "b": 4.377, "c": 9.774, "beta": 108.28}, "sites": [["Ba", "2e", 0.2052, 0.25, 0.4304], ["Ba", "2e", 0.7105, 0.25, 0.9305], ["Ga", "2e", 0.66, 0.25, 0.2789], ["Ge", "2e", 0.157, 0.25, 0.7822]], "relaxed_in": "r²SCAN", "before_relaxation": {"source": "a calculated one from the Alexandria database", "space_group": "P2_1/m", "cell": {"a": 6.865, "b": 4.389, "c": 9.845, "beta": 109.05}, "sites": [["Ba", "2e", 0.2091, 0.25, 0.4316], ["Ba", "2e", 0.7106, 0.25, 0.9285], ["Ga", "2e", 0.6635, 0.25, 0.2777], ["Ge", "2e", 0.1565, 0.25, 0.7812]]}}, "notes_on_the_results": {"notes": ["The states at the Fermi level are averaged over about 0.1 eV. Its bands overlap so little that this average may be what gives it most of them, so they and the Sommerfeld coefficient are only rough.", "Another structure of this formula, one from OQMD in space group Amm2, lies 1 meV per atom above the crystal, which counts as a tie, and has nearly the same volume.", "Only some starts reach its moments, and DFT often gives such a metal moments that the real one lacks, so this one's may not be real.", "Any gap is under 0.05 eV, as the valence and conduction bands touch or nearly do. They are at most 0.02 eV apart."]}, "run_times": {"relaxation_and_ground_state": ["The learned potential PET-MAD, first guess at the structure, which DFT may not use (8 atoms): 13 s on 4 vCPUs (AMD EPYC).", "r²SCAN single point, 7 runs (8 atoms): from 10 s (36 k-points, spin-polarised) to 26 s (120 k-points, spin-polarised, light settings) on 4 vCPUs, summing to 2.1 min.", "r²SCAN single point, 8 runs: from 6 s (16 atoms, 60 k-points, spin-polarised, light settings) to 27 s (8 atoms, 324 k-points, spin-polarised) on 16 vCPUs (AMD EPYC), summing to 1.7 min.", "r²SCAN relaxation, 2 runs (8 atoms, 140 k-points, 5 steps): 13 s and 46 s (spin-polarised) on 16 vCPUs.", "r²SCAN single point with band energies, 3 runs (8 atoms, 324 k-points, spin-polarised): from 24 s (bands at 10 k-points) to 42 s (bands at 253 k-points) on 16 vCPUs (AMD EPYC), summing to 1.7 min.", "Together these used 80 vCPU-minutes."]}}